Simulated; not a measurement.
{"formula": "Sr2YTaO6", "space_group": "P2_1/c", "property": "refractive index and optical absorption", "method": {"name": "r²SCAN by independent particles, moved to HSE06's gap, without excitons, local fields, phonons or spin–orbit coupling", "program": "dft", "known_error": "In our tests on 54 crystals with direct gaps over 1.2 eV, it missed the refractive index measured below the gap by 3% on average, while Abbe numbers were about a quarter too high, and absorption near the edge was often only half the measured."}, "notes": ["The onsets share the error of HSE06's gap. In our tests on 35 oxides of early transition metals to which it gave over 4 eV, HSE06's gap was always wider than the measured one, mostly an edge of absorption, by 1.0 eV on average.", "The remaining notes are on the crystal's structure and ground state.", "In a wide-gap oxide of Ti, V, Nb, Ta, Mo or W, the gap in r²SCAN is typically 0 to 15% below the measured edge of absorption, by our tests."], "structure": {"cell": {"a": 5.808, "b": 5.884, "c": 10.07, "beta": 125.02}, "sites": [["Sr", "4e", 0.258, 0.0363, 0.7496], ["Y", "2a", 0, 0, 0], ["Ta", "2d", 0.5, 0, 0.5], ["O", "4e", 0.1848, 0.0238, 0.2655], ["O", "4e", 0.2676, 0.6973, 0.041], ["O", "4e", 0.3502, 0.226, 0.0447]], "relaxed_in": "r²SCAN", "starting_structure": "a measured one from the Crystallography Open Database"}, "values": {"refractive_index_at_long_wavelengths": 1.95, "electronic_permittivity": 3.81, "refractive_index_at_589_nm": 1.99, "refractive_index_at_589_nm_by_polarisation": {"nearly perpendicular to the ab plane": 1.98, "along b": 1.99, "at 6° from a": 1.99}, "birefringence_at_long_wavelengths": 0.01, "birefringence_at_589_nm": 0.011, "abbe_number": 39, "onset_of_direct_absorption_at_1_per_μm_eV": 5.7, "onset_above_band_gap_eV": 0.2, "onset_of_direct_absorption_at_10_per_μm_eV": 5.9, "direct_absorption_at_589_nm_per_μm": 0, "efficiency_of_an_ideal_solar_cell_0.5_μm_thick_by_direct_absorption_percent": 0.0}, "measured": ["The measured optical gap is 4.7 eV, at room temperature, from the onset of optical absorption, taken here to be of the form with space group P2_1/c (quoted by Berger and Neaton, Physical Review B, 2012).", "A measured optical gap includes the effect of vibrations, which usually narrow it, by as much as 1 eV in the widest gaps. The exciton's binding lowers it too, and only some calculations include that. It can lie above a calculated one where the gap is indirect or forbidden, or where it is read from a Tauc plot, which depends on the kind of transition that is assumed."], "ground_state": {"method": "r²SCAN", "program": "dft", "energy_above_hull_meV_per_atom": 0, "magnetic_order": "none"}, "notes_on_the_results": {"notes": ["Every transition is moved up by 1.07 eV, which makes the least direct gap 5.53 eV, as in HSE06. The band gap in HSE06 is 5.50 eV, and without phonons nothing is absorbed between the two.", "The transition across r²SCAN's least direct gap, at Γ, is forbidden or nearly so: its Kane energy 2|p|²/m is under 0.01 eV. The first transition at that point whose mean Kane energy is 1 eV or more lies 0.26 eV higher.", "The polarisations' onsets lie close together: their spread, from where one reaches 1 per μm to where all do, is 0.05 eV.", "Up to 13 eV, the mean ε₂, smoothed, has peaks of 5.9 at 7.1 eV, 4.3 at 8.5 eV, 4.7 at 9.8 eV and 4.2 at 12.1 eV."]}, "run_times": {"this_property": ["HSE06 single point with band energies (20 atoms, 24 k-points, bands at 4 k-points): 92 s on 16 vCPUs (Intel Xeon).", "r²SCAN single point with independent-particle optics, 2 runs (20 atoms, 75 k-points): 17 s (1 k-point for the optics, 75 empty bands) and 4.9 min (101 empty bands) on 4 vCPUs (AMD EPYC).", "Together these used 45 vCPU-minutes."]}}